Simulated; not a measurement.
{"material": "amorphous SiO₂/largely crystalline HfO₂ with an oxide layer of 50% La and 50% W, at 10.9×10¹⁴ cations/cm²", "family": "thinner and thicker dipole layers between amorphous silica and largely crystalline hafnia", "design": {"dopant": "W", "codopant": "La", "share": 50, "cations": 12}, "added_cations_1e14_per_cm2": {"La": 5.44, "W": 5.44}, "method": "Learned potentials made this structure. NEP89 quenched the two films, and PET-MAD relaxed them, and then, with every mass set to 25 u, melted the middle of the stack at 5000 K, held it at 3200 K for 4.5 ps, cooled it to 1400 K in 9 ps and then to 100 K, and relaxed it. r²SCAN at 500 eV (PAW, Γ point, dipole correction) then relaxed it for up to 12 steps, towards 0.12 eV/Å. Atoms tagged 0 stayed where the potentials put them, and those tagged 2 moved as one body. The undoped stacks' and crystalline oxides' values were calculated beforehand in the DFT code, with the same PAW files. A threshold shift is the vacuum step of a blank, which is the same stack with a layer of HfO₂, less this stack's. The blank's layer has as many cations as this one. What HSE06 adds to the blank is taken from a blank with eight. No cell was tested for whether bonds still join the silica to the hafnia.", "check_against_measurements": "At this dose the method failed its check. With La, Al and Y, mean shifts from the blank were 0.37 V off, where predicting no shift gives 0.29, though the three came out in the measured order. From the stack with no layer, which wasn't the check's zero, they were 0.20 V off. The measured values were interpolated or scaled from other doses, and the other elements and quantities are unchecked at this one. Measured with La alone, in other stacks: −55 mV for each 10¹⁴/cm² (Suarez-Segovia et al., IEEE Electron Device Letters), and −0.35 V from a cap of unknown dose (Sato et al., VLSI Symposium 2008). No measured shift was compared for W.", "limits": "There is no silicon channel, gate metal or fixed charge, and the layer was put at the interface by hand. The potentials have no explicit long-range electrostatics. PET-MAD's energies favour large dipoles more than r²SCAN's do, so it probably exaggerates differences between layers. The slab's free faces can set its gap. The melt's height is fixed by an assumed volume for each oxide, which the added thickness mostly repeats.", "note": "This is one small glass. Its step scatters from glass to glass by 0.6 to 1.2 V, depending on the layer, so only the mean of many is a prediction. A state's shares are as the DFT code divides it among the atoms, and another division would give other shares.", "zero_of_the_shifts": "The blank only adds HfO₂ to HfO₂, which should shift nothing, yet its vacuum step lies 0.41 ± 0.05 V from that of the stack with no layer, for an unknown cause. So the zero of these shifts is unsure by about that much, and those from the blank were mostly more negative than the measured ones.", "threshold_shift_of_all_cells_V": {"mean": -0.725, "standard_error": 0.071, "cells": 125, "mean_from_the_stack_with_no_layer": -0.318}, "r2SCAN": {"vacuum_step_hafnia_less_silica_eV": 0.162, "slab_gap_eV": 1.782, "highest_filled_state_shares": {"O": 0.95, "Si": 0.0, "Hf": 0.05, "La": 0.0, "W": 0.0}, "lowest_empty_state_shares": {"O": 0.4, "Si": 0.01, "Hf": 0.0, "La": 0.04, "W": 0.55}, "threshold_shift_V": -1.192, "largest_force_left_eV_per_angstrom": 0.086, "dopants": {"La": {"effective_coordination_number": 5.59, "oxygen_bond_angstrom": 2.428, "share_of_its_oxygens_on_Si": 0.23, "share_of_its_oxygens_on_Hf": 0.31}, "W": {"effective_coordination_number": 4.02, "oxygen_bond_angstrom": 1.791, "share_of_its_oxygens_on_Si": 0.16, "share_of_its_oxygens_on_Hf": 0.16}}, "Si_O_Si_bridges": 44, "oxygens_on_one_Si": 8, "O_O_bonds": 0}, "structure_from_the_learned_potentials": {"cell_angstrom": [10.5, 10.5, 32.0], "elements": "O Si O Si O O Si Si O Si O Si O O O O Si O O O O Si Si O O O Si O O O O O Si O O O O Si O O O O Si O O Si Si Si O O O Si O O Si O O O O O O Si Si O O O O O Si Si Si Si O Hf O O Hf O O O Hf Hf O O O Hf O Hf O Hf O O Hf O O O O Hf O O O O O Hf Hf O O Hf Hf O O Hf Hf O Hf O O Hf O O O O O O O O Hf O Hf O Hf O O O O O O Hf O O O Hf Hf Hf La O O O O O O O W La O O O O W O O O W W O W O O O La La O W O O La O O O La O O O", "tags": "001110000111110001010111100110010101011101101011111100110110000000000011112222222112121111212222121111112121222222222121111222211122121211112111111111111111111111111111111111111111111", "positions_angstrom": [[10.264, 2.8, 5.38], [2.263, 7.018, 6.924], [7.115, 3.593, 11.587], [6.979, 0.468, 12.31], [5.555, 7.164, 12.51], [3.798, 2.827, 8.169], [10.419, 5.594, 7.42], [8.931, 3.667, 5.889], [3.517, 6.931, 5.921], [6.712, 6.74, 13.561], [4.408, 0.966, 10.005], [4.533, 2.549, 9.568], [8.728, 3.189, 13.842], [3.378, 7.113, 11.1], [2.628, 7.058, 8.505], [5.298, 7.05, 7.745], [6.586, 6.3, 8.338], [8.561, 0.677, 12.528], [7.691, 7.498, 8.402], [9.036, 7.128, 10.74], [1.378, 5.684, 6.741], [10.049, 0.098, 12.338], [4.498, 8.126, 11.698], [8.687, 2.959, 9.751], [0.212, 0.345, 10.864], [4.754, 1.205, 6.228], [3.985, 2.627, 6.565], [6.823, 0.198, 10.719], [0.246, 6.67, 12.79], [5.816, 10.239, 8.199], [1.142, 0.468, 6.01], [3.787, 9.625, 15.173], [9.658, 3.0, 8.45], [5.1, 8.857, 10.38], [2.437, 2.69, 6.017], [1.392, 4.136, 12.684], [10.167, 6.987, 8.196], [9.421, 7.49, 12.268], [6.119, 2.825, 9.279], [6.68, 7.695, 18.142], [7.506, 3.908, 5.103], [1.24, 8.402, 10.428], [5.536, 10.311, 9.797], [3.308, 9.922, 7.32], [9.428, 4.783, 11.884], [5.055, 7.336, 6.158], [0.374, 9.637, 9.798], [9.064, 7.655, 9.197], [6.862, 5.364, 9.71], [5.994, 1.606, 12.896], [9.361, 9.216, 9.404], [7.24, 3.746, 9.961], [1.452, 8.335, 6.416], [1.031, 9.946, 8.417], [2.122, 7.058, 10.07], [3.994, 3.484, 10.734], [5.306, 8.948, 5.934], [1.224, 5.78, 10.552], [8.138, 7.413, 13.234], [5.923, 6.235, 5.292], [10.247, 4.506, 8.602], [1.723, 9.815, 6.995], [6.281, 4.722, 5.864], [6.855, 5.044, 7.353], [4.933, 3.802, 5.936], [8.547, 2.899, 7.272], [9.44, 5.187, 6.199], [0.447, 2.175, 7.865], [0.943, 2.064, 6.296], [4.836, 10.209, 6.893], [0.535, 5.243, 11.945], [8.17, 4.149, 12.731], [3.951, 4.976, 23.27], [7.451, 7.705, 20.277], [0.612, 6.373, 26.834], [0.607, 8.814, 26.896], [9.361, 2.426, 26.473], [2.358, 6.422, 24.875], [4.107, 6.372, 26.832], [2.359, 1.174, 24.891], [2.358, 7.668, 26.464], [2.354, 0.551, 22.58], [0.548, 10.319, 23.331], [9.358, 9.147, 25.082], [10.234, 2.694, 17.02], [5.86, 2.426, 26.473], [9.359, 7.873, 21.288], [5.837, 2.374, 22.635], [7.748, 5.186, 23.23], [2.325, 4.084, 22.357], [5.855, 6.426, 24.875], [0.265, 7.584, 23.163], [0.611, 5.009, 25.357], [2.358, 3.892, 25.076], [7.609, 8.815, 26.897], [0.609, 3.571, 26.892], [2.983, 6.744, 14.025], [9.358, 7.67, 26.466], [7.566, 9.939, 23.32], [4.424, 7.571, 22.894], [2.264, 6.072, 21.415], [7.248, 3.044, 17.049], [1.108, 7.471, 15.868], [9.438, 9.172, 22.888], [4.109, 10.261, 25.373], [2.229, 2.354, 18.542], [9.361, 6.422, 24.878], [7.591, 0.426, 20.218], [7.61, 10.262, 25.376], [5.86, 3.897, 25.078], [7.61, 1.129, 26.85], [2.359, 2.424, 26.474], [0.609, 10.261, 25.374], [9.362, 3.892, 25.074], [7.612, 5.009, 25.355], [0.612, 1.127, 26.85], [4.107, 8.813, 26.894], [9.581, 2.289, 21.896], [4.11, 1.127, 26.849], [5.843, 4.051, 21.76], [3.673, 2.297, 22.327], [2.174, 9.048, 21.847], [6.245, 9.435, 20.863], [5.86, 9.151, 25.086], [7.612, 3.571, 26.888], [5.859, 1.178, 24.891], [5.858, 7.669, 26.464], [5.704, 1.496, 20.804], [3.766, 2.083, 20.138], [7.148, 7.521, 22.423], [4.108, 5.008, 25.357], [2.358, 9.147, 25.083], [6.853, 0.583, 18.215], [9.36, 1.173, 24.892], [8.399, 9.349, 19.452], [7.607, 6.374, 26.828], [1.842, 1.361, 15.843], [2.282, 7.372, 22.881], [4.225, 10.353, 23.249], [7.789, 2.163, 22.676], [4.108, 3.57, 26.89], [9.44, 5.903, 22.357], [5.756, 9.058, 22.746], [5.82, 5.889, 22.56], [1.762, 8.771, 14.032], [5.584, 1.041, 15.54], [3.07, 3.912, 20.429], [4.758, 2.355, 18.21], [0.688, 5.016, 23.256], [8.768, 2.131, 19.979], [6.316, 9.784, 13.277], [4.094, 4.339, 14.972], [2.849, 5.55, 15.353], [9.089, 4.234, 18.953], [8.29, 5.878, 20.278], [8.286, 5.709, 16.966], [7.006, 5.141, 13.43], [3.558, 1.362, 13.566], [4.706, 0.121, 14.044], [1.1, 2.312, 22.384], [5.594, 6.569, 20.596], [9.871, 4.184, 21.273], [6.083, 1.777, 17.182], [6.703, 6.432, 16.914], [9.405, 0.178, 21.429], [0.983, 6.984, 17.644], [1.328, 4.677, 15.433], [0.561, 0.523, 13.489], [3.83, 9.27, 12.667], [0.489, 9.292, 19.985], [3.747, 5.938, 19.509], [9.989, 8.98, 12.532], [1.089, 1.609, 17.421], [5.605, 5.267, 17.59], [0.514, 0.041, 18.022], [0.41, 2.761, 14.35], [3.153, 6.179, 17.008], [2.11, 7.757, 18.837], [0.717, 5.306, 18.155], [4.708, 3.522, 12.788], [2.491, 0.671, 20.548], [10.047, 7.777, 18.205], [6.282, 6.984, 15.131]]}, "structure_after_r2SCAN": {"cell_angstrom": [10.5, 10.5, 32.0], "elements": "O Si O Si O O Si Si O Si O Si O O O O Si O O O O Si Si O O O Si O O O O O Si O O O O Si O O O O Si O O Si Si Si O O O Si O O Si O O O O O O Si Si O O O O O Si Si Si Si O Hf O O Hf O O O Hf Hf O O O Hf O Hf O Hf O O Hf O O O O Hf O O O O O Hf Hf O O Hf Hf O O Hf Hf O Hf O O Hf O O O O O O O O Hf O Hf O Hf O O O O O O Hf O O O Hf Hf Hf La O O O O O O O W La O O O O W O O O W W O W O O O La La O W O O La O O O La O O O", "tags": "001110000111110001010111100110010101011101101011111100110110000000000011112222222112121111212222121111112121222222222121111222211122121211112111111111111111111111111111111111111111111", "positions_angstrom": [[10.264, 2.8, 5.38], [2.263, 7.018, 6.924], [7.136, 3.627, 11.595], [7.044, 0.547, 12.267], [5.564, 7.289, 12.548], [3.798, 2.827, 8.169], [10.419, 5.594, 7.42], [8.931, 3.667, 5.889], [3.517, 6.931, 5.921], [6.761, 6.87, 13.554], [4.413, 0.992, 10.001], [4.538, 2.572, 9.573], [8.764, 3.327, 13.844], [3.374, 7.236, 11.136], [2.628, 7.058, 8.505], [5.298, 7.05, 7.745], [6.586, 6.3, 8.338], [8.616, 0.826, 12.438], [7.691, 7.498, 8.402], [9.04, 7.214, 10.752], [1.378, 5.684, 6.741], [10.092, 0.219, 12.27], [4.484, 8.249, 11.769], [8.685, 2.949, 9.744], [0.229, 0.419, 10.783], [4.754, 1.205, 6.228], [3.985, 2.627, 6.565], [6.853, 0.241, 10.686], [0.217, 6.704, 12.763], [5.816, 10.239, 8.199], [1.142, 0.468, 6.01], [4.11, 9.701, 15.305], [9.658, 3.0, 8.45], [5.109, 8.912, 10.415], [2.437, 2.69, 6.017], [1.399, 4.213, 12.678], [10.167, 6.987, 8.196], [9.47, 7.615, 12.271], [6.126, 2.84, 9.285], [6.68, 7.746, 18.168], [7.506, 3.908, 5.103], [1.211, 8.424, 10.406], [5.546, 10.342, 9.803], [3.308, 9.922, 7.32], [9.446, 4.798, 11.787], [5.055, 7.336, 6.158], [0.358, 9.66, 9.786], [9.067, 7.68, 9.194], [6.869, 5.368, 9.706], [6.02, 1.661, 12.83], [9.35, 9.251, 9.362], [7.249, 3.753, 9.973], [1.452, 8.335, 6.416], [1.031, 9.946, 8.417], [2.14, 7.11, 10.086], [4.006, 3.524, 10.724], [5.306, 8.948, 5.934], [1.262, 5.814, 10.536], [8.172, 7.566, 13.217], [5.923, 6.235, 5.292], [10.247, 4.506, 8.602], [1.723, 9.815, 6.995], [6.281, 4.722, 5.864], [6.855, 5.044, 7.353], [4.933, 3.802, 5.936], [8.547, 2.899, 7.272], [9.44, 5.187, 6.199], [0.447, 2.175, 7.865], [0.943, 2.064, 6.296], [4.836, 10.209, 6.893], [0.532, 5.307, 11.92], [8.2, 4.25, 12.697], [3.903, 4.981, 23.258], [7.422, 7.761, 20.295], [0.609, 6.388, 26.843], [0.604, 8.83, 26.904], [9.359, 2.442, 26.482], [2.355, 6.438, 24.884], [4.105, 6.387, 26.841], [2.356, 1.19, 24.9], [2.355, 7.684, 26.473], [2.342, 0.552, 22.581], [0.573, 10.326, 23.361], [9.356, 9.162, 25.091], [10.405, 2.738, 16.909], [5.858, 2.442, 26.482], [9.319, 7.91, 21.338], [5.732, 2.28, 22.632], [7.75, 5.171, 23.23], [2.295, 4.101, 22.315], [5.853, 6.442, 24.883], [0.268, 7.603, 23.169], [0.608, 5.025, 25.366], [2.356, 3.908, 25.085], [7.607, 8.83, 26.906], [0.607, 3.587, 26.9], [2.911, 7.165, 14.05], [9.356, 7.686, 26.474], [7.572, 9.893, 23.342], [4.399, 7.566, 22.919], [2.262, 6.088, 21.378], [7.425, 3.145, 17.256], [1.068, 7.791, 15.944], [9.45, 9.216, 22.921], [4.106, 10.277, 25.382], [2.363, 2.131, 18.345], [9.359, 6.438, 24.887], [7.574, 0.522, 20.362], [7.608, 10.278, 25.384], [5.858, 3.913, 25.087], [7.608, 1.145, 26.859], [2.357, 2.44, 26.482], [0.606, 10.277, 25.383], [9.36, 3.908, 25.083], [7.61, 5.024, 25.364], [0.61, 1.143, 26.859], [4.104, 8.828, 26.902], [9.567, 2.333, 21.874], [4.108, 1.142, 26.858], [5.825, 3.991, 21.85], [3.62, 2.307, 22.273], [2.191, 9.051, 21.882], [6.221, 9.466, 20.917], [5.858, 9.166, 25.095], [7.61, 3.587, 26.897], [5.857, 1.194, 24.9], [5.856, 7.684, 26.473], [5.599, 1.494, 20.74], [3.715, 2.06, 20.086], [7.09, 7.488, 22.409], [4.106, 5.024, 25.365], [2.355, 9.163, 25.091], [6.885, 0.667, 18.311], [9.357, 1.189, 24.901], [8.373, 9.429, 19.559], [7.605, 6.39, 26.837], [1.705, 0.938, 15.762], [2.282, 7.35, 22.893], [4.26, 10.423, 23.238], [7.663, 1.874, 22.351], [4.106, 3.585, 26.898], [9.423, 5.959, 22.395], [5.745, 9.038, 22.785], [5.789, 5.861, 22.554], [1.873, 9.314, 14.336], [5.822, 1.214, 15.552], [2.986, 3.88, 20.348], [4.845, 2.484, 18.212], [0.703, 5.055, 23.258], [8.887, 2.162, 19.949], [6.485, 9.886, 13.316], [4.021, 4.644, 14.778], [2.791, 5.85, 15.248], [9.153, 4.329, 18.982], [8.278, 5.932, 20.283], [8.295, 5.768, 16.978], [7.06, 5.277, 13.361], [3.67, 1.436, 13.75], [4.92, 0.236, 14.135], [1.068, 2.324, 22.366], [5.533, 6.526, 20.586], [9.868, 4.238, 21.299], [6.222, 1.902, 17.269], [6.724, 6.515, 16.905], [9.488, 0.213, 21.473], [0.959, 7.097, 17.654], [1.249, 4.995, 15.304], [0.59, 0.752, 13.379], [3.93, 9.457, 12.726], [0.449, 9.309, 20.061], [3.708, 5.935, 19.46], [10.055, 9.108, 12.516], [1.075, 1.467, 17.349], [5.582, 5.337, 17.479], [0.292, 0.079, 18.086], [0.416, 2.935, 14.393], [3.13, 6.36, 16.928], [2.09, 7.865, 18.827], [0.806, 5.382, 18.13], [4.693, 3.573, 12.79], [2.406, 0.68, 20.537], [9.985, 7.76, 18.288], [6.361, 7.107, 15.122]]}, "run_times": ["melt and quench of 2 cells with the learned potential PET-MAD, 64 runs (183 atoms): 2,870 to 6,989 s each on 4 vCPUs (AMD EPYC, Intel Xeon).", "r²SCAN relaxation, 127 runs (183 atoms): 169 to 1,057 s each on 16 vCPUs (AMD EPYC, Intel Xeon).", "HSE06 single point, 3 runs (183 atoms): 567 to 1,254 s each on 16 vCPUs (AMD EPYC, Intel Xeon)."]}